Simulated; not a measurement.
{"formula": "InSb", "space_group": "F-43m", "property": "an insulator's band gap by Slater's half-occupation idea, a semilocal stand-in for GW", "method": {"name": "the DFT-1/2 method, starting from the crystal as relaxed in r²SCAN+rVV10", "program": "VASP 6.6.1; Quantum ESPRESSO 7.5 for the free atoms' tabulated potentials", "run_in": "PBEsol-1/2", "in_general": "Ferreira, Marques and Teles's method (2008) adds to PBEsol the change in an atom's potential on losing half an electron, cut off to give the widest gap. It is self-consistent, without spin–orbit coupling. Against Tran and Blaha's measured gaps (2017), ours average 0.3 eV too wide for 32 semiconductors (at worst 1.0), and too narrow for five wide-gap oxides (0.5), seven wide-gap halides (1.0), and copper(I) oxide and halides (0.9). Quantum ESPRESSO's atomic code gives that change in the potential, and VASP the levels. Our own scripts trim the change, add it to the PAW data, choose the shells and radii, and find the band edges.", "caveats": ["Its base functional and its rule for d shells were kept here partly because the alternatives overshot measured gaps further, and this crystal may have been among those compared."]}, "caution": "Some of these results are doubtful; see the notes after them.", "values": {"band_gap_in_PBEsol-1/2_in_eV": 0.54, "excess_of_the_least_direct_gap_over_the_band_gap_in_PBEsol-1/2_in_eV": 0}, "structure": {"cell": {"a": 6.522}, "sites": [["In", "4a", 0, 0, 0], ["Sb", "4c", 0.25, 0.25, 0.25]], "relaxed_in": "r²SCAN+rVV10", "starting_structure": "a measured one from the Crystallography Open Database"}, "notes_on_the_results": {"notes": ["Band gap in PBEsol-1/2, by VASP, on the structure that r²SCAN+rVV10 gave: 0.54 eV, direct, at Γ.", "In plain PBEsol, the valence top's projection on the atoms' orbitals is 76% Sb p and 14% In p. Half an electron was taken from Sb 5p.", "The radius was scanned on a coarser k-mesh, where plain PBEsol gives no gap. With Sb 5p's potential cut off at 1.91, 2.23 and 2.61 Å, the gap is 0.22, 0.51 and 0.39 eV, so 2.30 Å was taken, at the peak of a curve through those.", "With the correction, In 5p holds 11% of the top on that mesh, short of the quarter from which a shell is corrected. Correcting it too, with a quarter of an electron from each bonded shell, would give 0.09 eV there, in place of 0.52. That threshold is only a convention, and a like crystal may fall on its other side.", "With the correction, the projection is 80% Sb p and 11% In p at the valence top, and 59% In s and 41% Sb s at the conduction bottom.", "Band gap in r²SCAN+rVV10 itself, by our DFT code in the ground state: 0.11 eV, direct, at Γ."]}, "run_times": {"this_calculation": ["VASP, PBEsol-1/2 ground state and band-edge search, with the coarser runs that choose the correction (2 atoms, 7×7×7 k-mesh): 68 s on 16 vCPUs (AMD EPYC)."]}}